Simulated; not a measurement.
{"formula": "VP5O15", "space_group": "Pc", "property": "Bader charges", "method": {"name": "r²SCAN+rVV10, with Bader's analysis of the density", "program": "our DFT code", "known_error": "In our tests on over 100 crystals, our DFT code's and VASP's mean charges of an element differed by 0.01 e in the median, and by about 0.3 e at most, in perchlorates, where our DFT code's match a calculation with all the electrons."}, "notes": ["Sites are numbered by element in the order of the structure's list, and are given only where an element's atoms differ by 0.05 e or more.", "A Bader charge is not an oxidation state: in a salt it's usually smaller, and in an alloy it also counts how the atoms share the space.", "Our own script averages the atoms' charges, and gives any maximum of the density on a bond between two like atoms of a non-metal or metalloid to those atoms.", "The remaining notes are on the crystal's structure and ground state.", "Without a U, the gap in r²SCAN+rVV10 of a compound with moments on an open d shell can be several times too narrow.", "r²SCAN+rVV10 can choose the wrong magnetic order, or give one to a crystal that really has none."], "caution": "The crystal's structure or ground state is in some doubt; see the notes after the results.", "values": {"mean_charges_e": {"V": 2.34, "P": 3.87, "O": -1.45}, "charges_of_unlike_sites_e": {"P1": 3.89, "P2": 3.91, "P3": 3.81, "P4": 3.84, "P5": 3.91, "O1": -1.44, "O2": -1.37, "O3": -1.49, "O4": -1.59, "O5": -1.43, "O6": -1.38, "O7": -1.56, "O8": -1.6, "O9": -1.58, "O10": -1.37, "O11": -1.11, "O12": -1.43, "O13": -1.33, "O14": -1.58, "O15": -1.43}, "mean_basin_volumes_Å3": {"V": 6.8, "P": 2.9, "O": 15.7}}, "structure": {"cell": {"a": 5.004, "b": 8.827, "c": 12.763, "beta": 109.82}, "sites": [["V", "2a", 0.0229, -0.0115, 0.0007], ["P", "2a", 0.0121, 0.0288, 0.7499], ["P", "2a", 0.4572, 0.1906, 0.9235], ["P", "2a", 0.2555, 0.4858, 0.8315], ["P", "2a", 0.4585, 0.5191, 0.6467], ["P", "2a", 0.5895, 0.2123, 0.5825], ["O", "2a", 0.0566, 0.0518, 0.1537], ["O", "2a", 0.2095, 0.4142, 0.0616], ["O", "2a", 0.3495, 0.3601, 0.3648], ["O", "2a", 0.28, 0.1372, 0.8003], ["O", "2a", 0.3324, 0.1203, 1.0041], ["O", "2a", 0.2805, 0.166, 0.5554], ["O", "2a", 0.4671, 0.363, 0.9219], ["O", "2a", 0.3596, 0.424, 0.7308], ["O", "2a", 0.6108, 0.3843, 0.5966], ["O", "2a", 0.7611, 0.1389, 0.9464], ["O", "2a", 0.699, 0.3708, 0.1987], ["O", "2a", 0.7279, 0.1524, 0.5036], ["O", "2a", 0.9616, 0.573, 0.3103], ["O", "2a", 0.7498, 0.1414, 0.7036], ["O", "2a", 0.9723, 0.0612, 0.343]], "relaxed_in": "r²SCAN+rVV10", "starting_structure": "a calculated one from the Materials Project"}, "ground_state": {"method": "r²SCAN+rVV10", "program": "our DFT code", "energy_above_hull_meV_per_atom": 121, "magnetic_order": "ferromagnetic", "kind_of_order_is_decided_in_this_method": false}, "notes_on_the_results": {"notes": ["The basins leave out 3% of the cell, where the density is under 0.001 electrons per bohr³.", "The remaining notes are on the crystal's structure and ground state.", "The crystal's relaxation moved far from the starting structure.", "The magnetic order is undecided, since the lowest states are too close to rank with confidence."]}, "run_times": {"this_property": ["Our DFT code, r²SCAN+rVV10 single point with Bader charges (42 atoms, 96 k-points, spin-polarised): 3.0 min on 16 vCPUs (AMD EPYC)."]}}